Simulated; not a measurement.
{"formula": "Nb6GaSb", "space_group": "Pm-3", "property": "magnetic moments under pressure", "method": {"name": "r²SCAN, from cells of slightly less and more volume with the shape and atoms relaxed, at 0 K", "program": "dft", "known_error": "In our tests of r²SCAN on three strongly magnetic metals, the net moment's fall with pressure was within 12% of the measured one in two of them, but three times too small in YFe₂, and in 29 crystals whose d ln m/d ln V was 1 or more, another meta-GGA found no magnetic order in half, and typically differed by a factor of two in the rest."}, "notes": ["The values leave out spin–orbit coupling."], "caution": "The crystal's structure or ground state is in some doubt; see the notes after the results.", "values": {"log_moment_slope_with_log_volume": 1.56, "hydrostatic_bulk_modulus_GPa": 174}, "structure": {"cell": {"a": 5.228}, "sites": [["Nb", "6f", 0.2487, 0, 0.5], ["Ga", "1a", 0, 0, 0], ["Sb", "1b", 0.5, 0.5, 0.5]], "relaxed_in": "r²SCAN", "starting_structure": "a calculated one from the Materials Project"}, "ground_state": {"method": "r²SCAN", "program": "dft", "energy_above_hull_meV_per_atom": 43, "magnetic_order": "ferromagnetic", "kind_of_order_is_decided_in_this_method": false}, "notes_on_the_results": {"notes": ["With 2% less and more volume (steps of 0.02 in ln V), and the shape and atoms relaxed, in the same magnetic order, the pressure changes by +3.63 and −3.34 GPa, which is a bulk modulus of 174 GPa.", "The integral of the spin density's size, which is 0.13 μB per atom, changes by −3.43% when squeezed and by +2.81% when stretched, so d ln m/d ln V is 1.56. The net moment changes by −0.034 and +0.027 μB per formula unit.", "The remaining notes are on the crystal's structure and ground state.", "The magnetic order is undecided, since the lowest states are too close to rank with confidence. DFT often gives a metal weak moments that the real one lacks, so this one's may not be real."]}, "run_times": {"this_property": ["r²SCAN relaxation in a fixed cell, 3 runs (8 atoms, 686 k-points, spin-polarised): from 15 s (1 step) to 27 s (3 steps) on 16 vCPUs (Intel Xeon), summing to 62 s."]}}